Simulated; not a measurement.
{"formula": "Zr6ON5", "space_group": "C2/m", "property": "optical response and colour of a metal", "method": {"name": "r²SCAN", "program": "dft", "known_error": "In our tests on 21 metals, its reflectance near 633 nm missed the measured one by 4 percentage points in the median, but by 19 to 28 in copper, TiN and AuAl₂, and in an earlier test by 38 in VN."}, "notes": ["The spectrum is that of independent particles, without local fields or spin–orbit coupling. The free electrons' damping isn't calculated, but taken as 0.1 eV. The transitions between bands are smeared by 0.1 eV, and their lifetimes, which would smooth peaks and dips, are left out.", "A reflectance is a flat surface's at normal incidence, and the colour is that of its mirror reflection in daylight. They and ε are means over polarisations. The film is free-standing and has that mean ε, and the sunlight is AM1.5G. The sphere is far smaller than the wavelength, and a value for a range is a mean over photon energy.", "The lowest plasmon is taken as the first energy at which ε₁ rises through zero with an ε₂ under 2, or under 5 if that zero is sharp. The strongest peak of energy loss can lie far higher."], "structure": {"cell": {"a": 5.622, "b": 9.742, "c": 5.618, "beta": 109.52}, "sites": [["Zr", "4i", 0.258, 0, 0.7385], ["Zr", "8j", 0.2423, 0.3276, 0.7437], ["O", "2a", 0, 0, 0], ["N", "2d", 0, 0.5, 0.5], ["N", "4g", 0, 0.3348, 0], ["N", "4h", 0, 0.1641, 0.5]], "relaxed_in": "r²SCAN", "starting_structure": "a calculated one from the Alexandria database"}, "values": {"unscreened_plasma_energy_of_free_electrons_eV": 6.24, "least_unscreened_plasma_energy_over_polarisations_eV": 5.62, "polarisation_of_plasmon_and_onset": "in the direction in which the crystal conducts best", "lowest_plasmon_eV": 3.72, "interband_onset_eV": null, "width_of_clear_window_above_plasmon_eV": 0.0, "reflectance_percent": {"450 nm": 75, "550 nm": 84, "633 nm": 87, "650 nm": 88}, "permittivity_at_633_nm": {"ε1": -17, "ε2": 5.6}, "interband_ε2": {"0.5 eV": 133, "0.75 eV": 66, "1 eV": 35, "1.25 eV": 19, "1.5 eV": 11, "2 eV": 4.8, "3 eV": 2.1, "5 eV": 2.1}, "plasmonic_quality_−ε1/ε2_at_633_nm": 3.1, "colour_CIELAB": {"L*": 93, "a*": 0, "b*": 7, "C*": 7}, "sunlight_absorbed_by_an_opaque_piece_percent": 16, "daylight_through_a_10_nm_film_percent": 47, "width_of_hyperbolic_range_eV": 0.0, "absorption_of_a_small_sphere_in_water_um2_per_um3": {"400 to 700 nm": 42, "700 to 1350 nm": 1.6}, "mean_interband_ε2_from_800_to_2500_nm": 45}, "ground_state": {"method": "r²SCAN", "program": "dft", "energy_above_hull_meV_per_atom": 53, "magnetic_order": "none"}, "notes_on_the_results": {"notes": ["The free electrons' plasma energy is 6.24 eV (6.7 at 6° from a, 6.4 along b and 5.6 nearly perpendicular to the ab plane). The plasmon is given for light polarised in the direction in which the crystal conducts best. With the transitions between bands, the lowest plasmon lies at 3.72 eV, where that polarisation's ε₁ rises through zero and ε₂, with the free electrons' part, is 1.3.", "For light polarised in the direction in which the crystal conducts best, the ε₂ of the transitions between bands is already over 1 at 0.3 eV, the lowest energy that is looked at, so no onset is given. It is over 1 at the plasmon, so no clear window, in which it would stay under 1, opens there.", "At 633 nm, depending on the polarisation, the reflectance runs from 86 to 89%, a contrast of 3 points.", "Between 0.5 and 5 eV, a small sphere of it in water absorbs with its most prominent peak at 3.13 eV, where its cross-section for each volume is 160 μm² per μm³ and ε is −3.1 + 1.8i for the polarisation that absorbs most. The sphere's plasmon needs ε₁ near −3.5 and a small ε₂.", "From 3.72 eV to 3.79 eV, ε₁ is negative for one polarisation and positive for another. But to count as hyperbolic it has to be larger in size than ε₂ in both, and no such range is 0.05 eV wide. Within that stretch it comes nearest at 3.75 eV, where ε is −0.21 + 1.6i at 39° from c and 0.17 + 1.3i at 20° from a."]}, "run_times": {"this_property": ["r²SCAN single point with independent-particle optics (12 atoms, 8×8×8 k-mesh, 77 empty bands): 24 min on 16 vCPUs (AMD EPYC)."]}}